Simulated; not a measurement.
{"property": "binding energies and charge levels of a defect pair", "host": "wurtzite AlN", "formula": "AlN", "space_group": "P6_3mc", "defect": "Zn on a site of Al next to an interstitial H", "symbol": "Zn_Al–H_i", "method": "The defects' values and the gaps are calculated by DFT, and not measured. The main ones are the hybrid HSE06's, with PBE0's and r²SCAN's beside them where those were obtained. The program is the DFT code, a plane-wave PAW code, at 420 eV, with one mean-value k-point in each supercell. In every functional the cell is held at r²SCAN's lattice, and the host's sites and the distances between them are r²SCAN's. At each charge r²SCAN relaxed many starts in the small cell (sites, bonds made or broken, spins and random moves), and the best of those in the main cell. HSE06 then relaxed the best few at the charges that might be stable, with further starts where a carrier might settle on one atom. PBE0, whose gap is wider, relaxed HSE06's lowest states again. Charged cells have Kumagai and Oba's correction (Phys. Rev. B 89, 195205), by our own code, with the static permittivity. Band edges are the perfect crystal's in the same functional, a hybrid's from a coarse mesh plus r²SCAN's change to a fine one, and they aren't shifted to the measured gap. As a check of the size, r²SCAN's lowest structures were relaxed again in the large cell. There is no spin–orbit coupling, dispersion term or vibrational energy. Each run's spin is collinear and fixed. Open shells with no net spin were tried only on dangling bonds in a covalent crystal, or where some moments had turned over by themselves. Holes on separate anions were mostly tried only with parallel spins, so their net spin is undecided.", "known_error": "Against 60 measured levels of pairs, most of them in Si and none a deep one in an oxide, this method's HSE06 missed by 0.09 eV on average and by at most 0.42, so close levels or spins may be in the wrong order, and 14 of the 60 came out metastable or at or beyond a band's edge. Against 18 measured binding energies HSE06 missed by 0.21 eV on average and by at most 0.74, nearly always binding too strongly. Other functionals' values weren't checked against measurements. Levels in wide-gap oxides and nitrides are probably less sure, since they move with the share of exact exchange. The large cell moved about 95% of r²SCAN's levels and bindings by 0.09 eV or less, though it tends to move a layered host's further. Searching 61 defects again, with three times the random moves, found a lower state in HSE06 for 5 of them, by 0.2 to 0.5 eV, and at 7 of 183 stable charges.", "definitions": "The two parts are nearest neighbours of their kinds of site, and an interstitial lies beside its partner or on an atom beside it. A binding energy is the separate parts' energy less the pair's, so it's positive where they attract. At a fixed charge the parts share it in the cheapest way that their counted states allow, which may leave a hole (h⁺) or an electron (e⁻) to the crystal. At a given Fermi level each has its own stable charge, and electrons come and go at that level. A neutral defect is the lowest of its neutral state and its charged ones with their carriers given to the crystal, at the band's edge or self-trapped. Each charge has the lowest sites, shape and spin that were found for it, so a level may join states on unlike sites. Levels are thermodynamic. Stable charges, structures and unlabelled values are HSE06's. A level at or just beyond an edge is of a localised state, and may lie inside the real gap, above all where HSE06's is too narrow. Another functional's values are for the same charges, from its own valence band, and may lie outside its own gap. They're left out where no such state was obtained in it, or its lowest isn't counted. A state isn't counted if a carrier has over 30% of its weight spread on the far half of the atoms, so shallow, hydrogen-like levels are missing, and such a donor or acceptor shows as charged across the gap. Nor is one in which the host breaks down at an extreme charge, by joining its anions with more holes than the parts bring or by further atoms leaving their sites, though most that have a milder charge's shape do count, as do most pairs with v_O at +2. Such states weren't searched in full. A state's energy is its cell's less the perfect cell's, with its electrons exchanged at the valence band's top and no reservoir for its atoms. Its nearest atoms are in Å from its middle. An atom's moment is the spin in its share of the cell, which can be a neighbour's dangling bond's. A small v is a vacancy.", "notes_with_values_in_HSE06_unless_they_name_another_method": [], "band_gap_eV": {"HSE06": 5.6, "PBE0": 6.32, "r2SCAN": 4.88}, "binding_energies": {"at_fixed_charge": [{"reaction": "Zn_Al(0) + H_i(+1) → Zn_Al–H_i(+1)", "binding_eV": {"HSE06": 0.48, "PBE0": 0.47, "r2SCAN": 0.64, "r2SCAN_in_the_large_cell": 0.62}}, {"reaction": "Zn_Al(-1) + H_i(+1) → Zn_Al–H_i(0)", "binding_eV": {"HSE06": 1.29, "PBE0": 1.29, "r2SCAN": 1.34, "r2SCAN_in_the_large_cell": 1.34}}, {"reaction": "Zn_Al(-1) + H_i(-1) → Zn_Al–H_i(-2)", "binding_eV": {"HSE06": -0.4, "PBE0": -0.4, "r2SCAN": -0.39, "r2SCAN_in_the_large_cell": -0.39}}], "by_fermi_level_in_HSE06": [{"fermi_level": "the valence band's top", "reaction": "Zn_Al(+1) + H_i(+1) + e⁻ → Zn_Al–H_i(+1)", "binding_eV": {"HSE06": 0.35}}, {"fermi_level": "mid-gap", "reaction": "Zn_Al(-1) + H_i(+1) → Zn_Al–H_i(0)", "binding_eV": {"HSE06": 1.29}}, {"fermi_level": "the conduction band's bottom", "reaction": "Zn_Al(-1) + H_i(-1) → Zn_Al–H_i(-2)", "binding_eV": {"HSE06": -0.4}}], "between_neutral_defects_in_HSE06": {"binding_eV": {"HSE06": 4.46}, "with_their_carriers_in_the_crystal": []}}, "stable_charges_in_HSE06": [1, 0, -2], "charge_transition_levels": [{"transition": "(+1/0)", "above_valence_band_eV": {"HSE06": 0.09, "PBE0": 0.45, "r2SCAN": -0.16, "r2SCAN_in_the_large_cell": -0.16}, "below_conduction_band_in_HSE06_eV": 5.5}, {"transition": "(0/-2)", "above_valence_band_eV": {"HSE06": 4.08, "PBE0": 4.46, "r2SCAN": 3.48, "r2SCAN_in_the_large_cell": 3.48}, "below_conduction_band_in_HSE06_eV": 1.52}], "levels_of_metastable_charges_between": [{"transition": "(0/-1)", "above_valence_band_eV": {"HSE06": 5.27, "r2SCAN": 4.57}, "below_conduction_band_in_HSE06_eV": 0.33}, {"transition": "(-1/-2)", "above_valence_band_eV": {"HSE06": 2.88, "r2SCAN": 2.4}, "below_conduction_band_in_HSE06_eV": 2.72}], "parts_alone": {"Zn_Al": {"stable_charges_in_HSE06": [1, 0, -1], "charge_transition_levels": [{"transition": "(+1/0)", "above_valence_band_eV": {"HSE06": 0.13, "PBE0": 0.48, "r2SCAN": -0.14, "r2SCAN_in_the_large_cell": -0.15}, "below_conduction_band_in_HSE06_eV": 5.47}, {"transition": "(0/-1)", "above_valence_band_eV": {"HSE06": 0.9, "PBE0": 1.27, "r2SCAN": 0.55, "r2SCAN_in_the_large_cell": 0.56}, "below_conduction_band_in_HSE06_eV": 4.7}]}, "H_i": {"stable_charges_in_HSE06": [1, -1], "charge_transition_levels": [{"transition": "(+1/-1)", "above_valence_band_eV": {"HSE06": 3.23, "PBE0": 3.61, "r2SCAN": 2.62, "r2SCAN_in_the_large_cell": 2.62}, "below_conduction_band_in_HSE06_eV": 2.37}], "levels_of_metastable_charges_between": [{"transition": "(+1/0)", "above_valence_band_eV": {"HSE06": 4.07, "r2SCAN": 3.36}, "below_conduction_band_in_HSE06_eV": 1.53}, {"transition": "(0/-1)", "above_valence_band_eV": {"HSE06": 2.39, "r2SCAN": 1.87}, "below_conduction_band_in_HSE06_eV": 3.2}]}}, "states": [{"method": "HSE06", "charge": 2, "stable_for_fermi_levels_eV": null, "net_spin_μB": 2, "structure": "One Zn lies on a 4-fold site of Al, with 4 N at 1.91 to 2.20 Å. One H lies between the sites, with 1 N at 1.01 Å. Those two atoms are 2.50 Å apart. Of the host's other atoms, these have drawn together: Al–N from 3.08 to 2.12 Å. Of the host's other atoms, these have drawn apart: Al–N from 1.90 to 2.90 Å. Its largest moments, in μB, are 0.61 on N, 0.50 on N, 0.33 on N and 0.11 on Zn.", "energy_eV": {"HSE06": -2792.657}, "of_which_Kumagai_Oba_correction_eV": 0.808}, {"method": "HSE06", "charge": 1, "stable_for_fermi_levels_eV": [0.0, 0.09], "net_spin_μB": 1, "structure": "One H lies between the sites, with 1 N at 1.01 Å. One Zn lies 0.71 Å from a 4-fold site of Al, with 1 H at 1.85 Å, 4 N at 1.89 to 2.35 Å and 2 Al at 2.63 Å. Those two atoms are 1.85 Å apart. Its largest moments, in μB, are 0.50 on N, 0.12 on N and 0.10 on N.", "energy_eV": {"HSE06": -2793.393}, "of_which_Kumagai_Oba_correction_eV": 0.235, "nearest_atoms": ["H -0.07 -0.04 0.92", "Zn 0.07 0.04 -0.92", "N -0.03 -0.02 1.93", "N -0.05 1.92 -0.90", "N 1.64 -1.01 -0.90", "N -1.70 -0.99 -0.90", "Al -1.63 -0.95 2.35", "Al -0.03 1.83 2.33", "Al 1.58 -0.95 2.33", "N 0.00 -0.01 -3.27", "Al -0.03 1.87 -2.80", "Al 1.60 -0.97 -2.81"], "next_state_found": {"method": "HSE06", "higher_by_eV": {"HSE06": 0.07}, "net_spin_μB": 1, "structure": "One Zn lies 0.58 Å from a 4-fold site of Al, with 1 H at 1.81 Å and 3 N at 1.86 to 2.04 Å. One H lies between the sites, with 1 N at 1.01 Å. Those two atoms are 1.81 Å apart. Its largest moments, in μB, are 0.48 on N, 0.12 on N and 0.10 on N."}}, {"method": "HSE06", "charge": 0, "stable_for_fermi_levels_eV": [0.09, 4.08], "net_spin_μB": 0, "structure": "One H lies between the sites, with 1 N at 1.01 Å. One Zn lies 0.64 Å from a 4-fold site of Al, with 1 H at 1.80 Å and 4 N at 1.94 to 2.42 Å. Those two atoms are 1.80 Å apart.", "energy_eV": {"HSE06": -2793.299}, "of_which_Kumagai_Oba_correction_eV": 0, "nearest_atoms": ["H 0.00 0.00 0.90", "Zn 0.00 0.00 -0.90", "N 0.00 0.00 1.91", "N 1.68 -0.97 -0.93", "N -1.67 -0.97 -0.93", "N 0.00 1.94 -0.93", "Al -1.60 -0.93 2.29", "Al 0.00 1.85 2.29", "Al 1.61 -0.93 2.29", "N 0.00 0.00 -3.32"], "next_state_found": {"method": "HSE06", "higher_by_eV": {"HSE06": 0.04}, "net_spin_μB": 0, "structure": "One Zn lies 0.55 Å from a 4-fold site of Al, with 1 H at 1.80 Å and 3 N at 1.92 to 1.95 Å. One H lies between the sites, with 1 N at 1.01 Å. Those two atoms are 1.80 Å apart."}}, {"method": "HSE06", "charge": -1, "stable_for_fermi_levels_eV": null, "net_spin_μB": 1, "structure": "One H lies between the sites, with 3 Al at 1.96 to 2.05 Å and 4 N at 2.07 to 2.33 Å. One Zn lies on a 4-fold site of Al, with 4 N at 2.01 to 2.04 Å and 1 H at 2.37 Å. Those two atoms are 2.37 Å apart. Its largest moments, in μB, are 0.53 on H.", "energy_eV": {"HSE06": -2788.028}, "of_which_Kumagai_Oba_correction_eV": 0.165}, {"method": "HSE06", "charge": -2, "stable_for_fermi_levels_eV": [4.08, 5.6], "net_spin_μB": 0, "structure": "One H lies between the sites, with 3 Al at 1.74 to 1.75 Å. One Zn lies on a 4-fold site of Al, with 4 N at 2.02 to 2.04 Å and 1 H at 2.59 Å. Those two atoms are 2.59 Å apart.", "energy_eV": {"HSE06": -2785.144}, "of_which_Kumagai_Oba_correction_eV": 0.725, "nearest_atoms": ["H 0.77 -0.45 -0.94", "Zn -0.77 0.45 0.94", "Al 2.19 -1.26 -1.53", "Al -0.66 -1.27 -1.52", "Al 0.77 1.21 -1.51", "N 0.88 1.45 0.35", "N -0.81 -1.48 0.35", "N -2.44 1.41 0.29", "N -0.78 0.46 2.99", "N 2.36 -1.36 0.39", "N -0.86 0.50 -2.23", "N 2.40 0.49 -2.24", "N 0.78 -2.33 -2.24", "Al 0.76 -2.24 0.93", "Al 2.32 0.46 0.93"], "next_state_found": {"method": "HSE06", "higher_by_eV": {"HSE06": 0.49}, "net_spin_μB": 0, "structure": "One H lies between the sites, with 2 Al at 1.71 Å and 1 Zn at 1.90 Å. One Zn lies on a 4-fold site of Al, with 1 H at 1.90 Å and 4 N at 2.05 to 2.08 Å. Those two atoms are 1.90 Å apart."}}], "search": {"charges_tried": [-4, -3, -2, -1, 0, 1, 2, 3, 4], "r2SCAN_relaxations_in_the_small_cell": 518, "r2SCAN_relaxations_in_the_main_cell": 53, "HSE06_relaxations": 22}, "host_crystal": {"lattice": "relaxed in r²SCAN", "primitive_cell_Å": ["3.1066 0.0000 0.0000", "-1.5533 2.6904 0.0000", "0.0000 0.0000 4.9785"], "atoms_Å": ["Al 0.0000 1.7936 0.0010", "Al 1.5533 0.8968 2.4902", "N 0.0000 1.7936 1.9008", "N 1.5533 0.8968 4.3900"], "static_permittivity_in_r2SCAN_xx_yy_zz": [7.7, 7.7, 9.1], "supercells": {"small": {"atoms": 72, "nearest_image_Å": 9.6}, "main": {"atoms": 160, "nearest_image_Å": 12.4, "matrix": [[-4, 0, 0], [1, -2, 2], [2, 5, 0]], "k_point": [0.188, 0.145, 0.25]}, "large": {"atoms": 320, "nearest_image_Å": 15.9}}}, "run_times": ["search of many r²SCAN relaxations, four at a time, in the small cell, 13 runs (72 to 73 atoms): 411 to 876 s each on 16 vCPUs (AMD EPYC).", "r²SCAN relaxation, in the main cell, 54 runs: 26 to 193 s each on 8 vCPUs (AMD EPYC, Intel Xeon).", "HSE06 band edges, in the primitive cell (4 atoms): 8 s on 32 vCPUs (AMD EPYC).", "r²SCAN band edges, in the primitive cell, 2 runs (4 atoms): 6 to 10 s each on 32 vCPUs (AMD EPYC).", "HSE06 relaxation, in the main cell, 23 runs: 5 to 16 s each on one H100.", "r²SCAN relaxation, in the large cell: 29 s on 32 vCPUs (AMD EPYC).", "r²SCAN relaxation, in the large cell, 3 runs: 5 to 8 s each on one H100.", "PBE0 relaxation, in the main cell, 4 runs: 4 to 9 s each on one H100.", "PBE0 band edges, in the primitive cell (4 atoms): 9 s on 32 vCPUs (AMD EPYC)."]}